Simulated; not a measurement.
{"formula": "CO2", "space_group": "Pa-3", "property": "refractive index and optical absorption", "method": {"name": "r²SCAN+rVV10 by independent particles, moved to HSE06's gap, without excitons, local fields, phonons or spin–orbit coupling", "program": "dft", "known_error": "In our tests on three crystals of molecules or rare-gas atoms the refractive index was 6 to 9% too high, partly because their relaxed cells are denser than the measured ones."}, "notes": ["The onsets rest on HSE06's gap, which is too narrow in such crystals, and leave out excitons, which lower a real edge and so take back much of that error, or reverse it. In our two tests, that gap lay 0.3 and 0.4 eV above the measured edge of absorption.", "The remaining notes are on the crystal's structure and ground state.", "In a crystal of molecules, the gap in r²SCAN+rVV10 was typically 35 to 45% narrower than by G₀W₀ in our tests."], "values": {"refractive_index_at_long_wavelengths": 1.51, "electronic_permittivity": 2.29, "refractive_index_at_589_nm": 1.53, "abbe_number": 67, "onset_of_direct_absorption_at_1_per_μm_eV": 9.39, "onset_above_band_gap_eV": 0.66, "onset_of_direct_absorption_at_10_per_μm_eV": 9.89, "direct_absorption_at_589_nm_per_μm": 0, "efficiency_of_an_ideal_solar_cell_0.5_μm_thick_by_direct_absorption_percent": 0.0}, "measured": ["The measured refractive index is 1.4, for light of 670 nm, at 70 K, by laser interferometry, on a film (Loeffler et al., The Astrophysical Journal, 2016).", "An index that is measured with visible or near-infrared light lies above its long-wavelength limit, and the more so the nearer the light is to the gap.", "Measured: refractive index 1.41 (solid, at 589 nm)."], "structure": {"cell": {"a": 5.442}, "sites": [["C", "4a", 0, 0, 0], ["O", "8c", 0.1231, 0.1231, 0.1231]], "relaxed_in": "r²SCAN+rVV10", "starting_structure": "a measured one from the Crystallography Open Database"}, "ground_state": {"method": "r²SCAN+rVV10", "program": "dft", "energy_above_hull_meV_per_atom": 0, "magnetic_order": "none"}, "notes_on_the_results": {"notes": ["Every transition is moved up by 1.22 eV, which makes the least direct gap 8.73 eV, as in HSE06. That is also its band gap.", "The transition across r²SCAN+rVV10's least direct gap, at Γ, is forbidden or nearly so: its Kane energy 2|p|²/m is under 0.01 eV. The first transition at that point whose mean Kane energy is 1 eV or more lies 1.22 eV higher.", "Direct absorption that is under 1 per μm, but can still matter in a thick piece, begins at the least direct gap of 8.73 eV.", "Up to 16 eV, the mean ε₂, smoothed by 0.1 eV, has peaks of 10 at 10.3 eV, 8.4 at 11.1 eV, 1.3 at 13.8 eV and 3.4 at 15.6 eV.", "The remaining notes are on the crystal's structure and ground state.", "Its volume ends 9% smaller than in the measured structure from which it began. The calculation leaves out thermal and zero-point expansion."]}, "run_times": {"this_property": ["HSE06 single point (12 atoms, 32 k-points): 5 s on 16 vCPUs (Intel Xeon).", "r²SCAN+rVV10 single point with independent-particle optics (12 atoms, 5×5×5 k-mesh, 75 bands, k·p interpolation between the k-points): 15 s on 4 vCPUs (AMD EPYC).", "r²SCAN+rVV10 single point with independent-particle optics (12 atoms, 5×5×5 k-mesh, 1 k-point for the optics, 29 empty bands): 8 s on 4 vCPUs (AMD EPYC).", "Together these used 2.9 vCPU-minutes."]}}